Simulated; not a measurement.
{"formula": "Pb5As3O9Cl", "space_group": "P6_3/m", "property": "spin–orbit splittings at the band edges", "method": {"name": "r²SCAN with spin–orbit coupling", "program": "dft", "known_error": "In our tests on 11 semiconductors with no atom heavier than tellurium, r²SCAN's split-off energies were typically 5% under the measured ones (in Carrier and Wei, arXiv:cond-mat/0403409), while its gaps are usually too narrow, and its spin splittings have had only one test against measurement (Sakano et al., arXiv:1205.3005)."}, "notes": ["The bands, and so the gap, were made self-consistent with spin–orbit coupling, with no atom moved.", "The crystal has an inversion, which with time reversal keeps every level twofold, so no band's spins are split.", "Coordinates of k are in the reciprocal axes of the conventional cell.", "The remaining notes are on the crystal's structure and ground state.", "The gap in r²SCAN is typically 20 to 30% too narrow, by our tests.", "With spin–orbit coupling a gap in r²SCAN is usually too narrow, so it needn't be nearer the real one than the gap without."], "caution": "The crystal's structure or ground state is in some doubt; see the notes after the results.", "structure": {"cell": {"a": 10.394, "c": 7.064}, "sites": [["Pb", "4f", "1/3", "2/3", 0.0105], ["Pb", "6h", 0.0387, 0.2666, 0.25], ["As", "6h", 0.0156, 0.6007, 0.25], ["O", "6h", 0.1493, 0.5365, 0.25], ["O", "12i", 0.0954, 0.7243, 0.0603], ["Cl", "2b", 0, 0, 0]], "relaxed_in": "r²SCAN", "starting_structure": "a measured one from the Crystallography Open Database"}, "values": {"r²SCAN_gap_without_the_coupling_eV": 3.05, "r²SCAN_gap_with_the_coupling_eV": 2.79, "valence_top_at": "near k = (0, 0, 0.42)", "conduction_bottom_at": "M", "valence_spin_splitting_meV": 0, "valence_spin_splitting_coefficient_α_eV_Å": 0, "conduction_spin_splitting_meV": 0, "conduction_spin_splitting_coefficient_α_eV_Å": 0}, "ground_state": {"method": "r²SCAN", "program": "dft", "energy_above_hull_meV_per_atom": 0, "magnetic_order": "none"}, "notes_on_the_results": {"notes": ["Without the coupling, neither edge is a threefold level that lies clear of the other bands, so no split-off energy is given.", "The remaining notes are on the crystal's structure and ground state.", "The ground state's band edges weren't searched for again with spin–orbit coupling, so its gap with that may be too wide."]}, "run_times": {"this_property": ["r²SCAN+SOC single point with band energies (36 atoms, 36 k-points, with a search for the band edges over many further k-points): 49 s on 16 vCPUs (AMD EPYC)."]}}